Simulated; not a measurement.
{"formula": "CdIr2F12", "space_group": "C2/c", "property": "magnetic ground state among collinear orders", "method": {"name": "r²SCAN", "program": "dft", "known_error": "On insulators without a U in our tests, it told rightly whether a magnet has a net moment or is an antiferromagnet in 124 of 135, missed measured ordered moments by 0.4 μB on average, and gave an order to 9 of 22 that really have none. Its competing phases and elements may have used any of our builds. Put on one zero, their energies agreed within 0.13 meV per atom in nine of ten, but about one magnetic run in fifty ended in another state."}, "notes": ["The moments are spins alone, and a site's is that within a sphere whose radius is about 0.4 of its atom's shortest bond. That holds only a third to three quarters of a 4d or 5d ion's spin.", "A label such as F1 counts that element's sites, in the structure's order.", "The values with spin–orbit coupling rest on a further run, with no atom moved and the spins started along c. All the others leave it out.", "The magnetic orders were compared without spin–orbit coupling, which is strong on Ir, and can change which is lowest."], "caution": "Some of these results are doubtful; see the notes after them.", "structure": {"cell": {"a": 11.071, "b": 9.213, "c": 9.454, "beta": 118.81}, "sites": [["Cd", "4e", 0, 0.2389, 0.25], ["Ir", "8f", 0.2504, 0.5002, 0.3526], ["F", "8f", 0.1244, 0.3656, 0.723], ["F", "8f", 0.1275, 0.4369, 0.4285], ["F", "8f", 0.1258, 0.1458, 0.5182], ["F", "8f", 0.1283, 0.0531, 0.2318], ["F", "8f", 0.1538, 0.3525, 0.191], ["F", "8f", 0.1519, 0.1332, 0.9816]], "relaxed_in": "r²SCAN", "starting_structure": "a guess, made by putting other elements into another crystal's structure, and relaxing or resizing it with learned potentials"}, "values": {"magnetic_order": "antiferromagnetic", "kind_of_order_is_decided_in_this_method": true, "net_moment_μB_per_formula_unit": 0.0, "site_moments_μB": {"Ir": [0.85, -0.85], "F1": [0.21, -0.21], "F2": [0.06, -0.06], "F3": [0.12, -0.12], "F4": [0.06, -0.06], "F5": [0.05, -0.05], "F6": [0.12, -0.12]}, "with_spin_orbit": {"sizes_of_spin_moments_μB": {"Ir": 0.75, "F": {"from": 0.05, "to": 0.19}}}, "without_it_on_the_same_k_points": {"sizes_of_spin_moments_μB": {"Ir": 0.85, "F": {"from": 0.05, "to": 0.21}}}, "list_of_orders": [{"order": "the ground state's order (spins opposed in none of the Ir–Ir pairs at 4.73 Å, all at 4.84 Å and all at 5.00 Å)", "energy_meV_per_magnetic_atom": -2.3}, {"order": "spins opposed in all of the Ir–Ir pairs at 4.73 Å, none at 4.84 Å and all at 5.00 Å", "energy_meV_per_magnetic_atom": -2.0}, {"order": "spins opposed in none of the Ir–Ir pairs at 4.73 Å, all at 4.84 Å and none at 5.00 Å", "energy_meV_per_magnetic_atom": -1.3}, {"order": "spins opposed in all of the Ir–Ir pairs at 4.73 Å, none at 4.84 Å and none at 5.00 Å", "energy_meV_per_magnetic_atom": -1.3}, {"order": "parallel spins", "energy_meV_per_magnetic_atom": 0}]}, "ground_state": {"method": "r²SCAN", "program": "dft", "energy_above_hull_meV_per_atom": 0}, "notes_on_the_results": {"notes": ["By their coarse meshes of k-points, the list's energies can be several meV off.", "The crystal's relaxation moved far from the starting structure.", "Spins are parallel out to 4.73 Å, and opposed in all of the Ir–Ir pairs at 4.84 Å and in all at 4.91 Å. The spins form alternating (110) layers, 3.3 Å apart.", "This is the lowest state found from 11 collinear starts. The list's distances and energies, per Ir, are from rougher runs with fewer k-points, on the structure relaxed from parallel spins. With the full k-points, and relaxed only where that promised a gain, this state lies 2.3 meV per Ir below parallel spins. Relaxing this order promised next to no gain, so its structure is the one to which the parallel start relaxed. The list leaves out further states, from −1.3 up.", "Without a U, the gap in r²SCAN of a compound with moments on an open d shell can be several times too narrow.", "By the formula's charges, its Ir has four 5d electrons, and in an octahedron spin–orbit coupling usually leaves such an ion with no moment (J = 0). So the real crystal may well have no moments on Ir, and no order of them. In our tests K₂OsBr₆ and Ba₂YIrO₆ kept their moments even with the coupling, though both are really non-magnetic (Warzanowski et al., doi:10.1103/PhysRevB.108.125120, 2023; and Hammerath et al., arXiv:1707.06027, 2017)."]}}